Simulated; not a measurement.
{"formula": "Na3MnPu3S8", "space_group": "R-3m", "property": "band gap", "method": {"name": "HSE06, without phonons or spin–orbit coupling", "program": "dft", "known_error": "We have no test on such magnets, and in our tests on four magnetic dioxides of actinides HSE06 missed the measured gap by 0.3 eV on average."}, "notes": ["The least direct gap is taken within one spin.", "HSE06 can hold up moments and open a false gap in a compound that is really a metal, as many with one d electron or a mixed valence are.", "HSE06 with spin–orbit coupling isn't set up here for magnets.", "Spin–orbit coupling, which is left out, splits a partly filled f shell, and may change this gap markedly.", "Coordinates of k are in the reciprocal axes of the conventional cell.", "The remaining notes are on the crystal's structure and ground state.", "A partly filled 5f shell has several states in r²SCAN, and a calculation can end in one that is up to 0.1 eV per atom above the lowest, with another gap and another ranking of the magnetic orders.", "r²SCAN puts the filled 5f levels of plutonium too high and the empty ones too low, which can close a gap, and then makes its magnetic order unreliable.", "Without a U, r²SCAN can turn an insulating sulfide or selenide with moments into a metal, as r²SCAN did GaV₄S₈ in our tests, though most such metals had no gap in HSE06 either.", "r²SCAN can give a metal moments that are too large, or that the real one lacks, and can choose the wrong order."], "caution": "The crystal's structure or ground state is in some doubt; see the notes after the results.", "values": {"band_gap_eV": 0.35, "gap_type": "indirect, but nearly direct", "valence_top_at": "Γ", "conduction_bottom_at": "zone-boundary point k = (0, 0, 1.5)", "least_direct_gap_eV": 0.37, "least_direct_gap_at": "zone-boundary point k = (0, 0, 1.5)", "band_gap_with_spin_orbit_eV": null}, "structure": {"cell": {"a": 7.915, "c": 19.805}, "sites": [["Na", "9d", 0.5, 0, 0.5], ["Mn", "3a", 0, 0, 0], ["Pu", "9e", 0.5, 0, 0], ["S", "6c", 0, 0, 0.2553], ["S", "18h", 0.1548, 0.8452, 0.0705]], "relaxed_in": "r²SCAN", "starting_structure": "a calculated one from the Alexandria database"}, "ground_state": {"method": "r²SCAN", "program": "dft", "energy_above_hull_meV_per_atom": 34, "band_gap_eV": 0.0, "band_gap_with_spin_orbit_eV": 0.0, "magnetic_order": "ferromagnetic", "kind_of_order_is_decided_in_this_method": false}, "notes_on_the_results": {"notes": ["Both edges belong to the majority spin.", "The remaining notes are on the crystal's structure and ground state.", "The ground state's moments on plutonium are the spins alone, without the orbital moments that spin–orbit coupling brings. The real moments on plutonium, and their order, may be quite different, or they may vanish.", "The magnetic order is undecided, since the lowest states are too close to rank with confidence.", "Spin–orbit coupling takes the ground state's density of states at the Fermi level from 0.60 to 0.79 per eV per atom. So large a change may come from a sharp peak, and is then unreliable."]}, "run_times": {"this_property": ["HSE06 single point with band energies, 2 runs (15 atoms, 50 k-points, spin-polarised): 6.9 min (bands at 4 k-points) and 7.8 min (bands at 3 k-points) on 16 vCPUs (Intel Xeon).", "HSE06 single point with band energies (15 atoms, 50 k-points, bands at 4 k-points, spin-polarised): 4.4 min on 32 vCPUs (Intel Xeon).", "PBEsol+U single point, 2 runs (15 atoms, 2×2×2 k-mesh, spin-polarised): 5 to 11 s each on 4 vCPUs (AMD EPYC).", "PBEsol+U search for the lowest filling of the orbitals (15 atoms, 2×2×2 k-mesh, spin-polarised, light settings): 31 s on 4 vCPUs (AMD EPYC).", "Together these used 6.3 vCPU-hours."]}}